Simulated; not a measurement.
{"formula": "SrCaGeS4", "space_group": "P2_1/m", "property": "Seebeck coefficient against doping and temperature", "of": {"carriers": "electrons"}, "method": {"name": "Boltzmann equation at a constant relaxation time, on r²SCAN's bands with spin–orbit coupling", "program": "The DFT code and BoltzTraP2 26.3.1", "known_error": "In our only tests with gaps over 1 eV in r²SCAN, on three oxides and TiCoSb, whose gaps reach 2.2 eV, it fell short of all 14 measured coefficients, typically by a third."}, "notes": ["BoltzTraP2 interpolated the bands from 383 k-points that symmetry leaves distinct, and misses further points near the edges by about 1 meV.", "Each mass is that of one parabolic band with as many electrons and the same conductivity or Seebeck coefficient.", "The values without an axis are for grains of all orientations side by side. In so low a symmetry the axes are the conductivity's principal ones, which are found anew at each doping and temperature.", "While one sign of carrier conducts, the coefficient depends on how the relaxation time changes with energy, and not on its length. The second set of values has scattering in proportion to the density of states, which in doped crystals missed measurements by more, nearly always falling short, and sometimes had the wrong sign.", "Doping only moves the Fermi level in the static crystal's bands, which is crude at 10²¹ per cm³. Phonon drag and polarons are left out, and whether the crystal can be so doped or so heated isn't calculated.", "The remaining notes are on the crystal's structure and ground state.", "The gap in r²SCAN is typically 20 to 30% too narrow, by our tests."], "values": {"net_doping_per_cm3": [1e+18, 1e+19, 1e+20, 1e+21], "seebeck_coefficient_microvolt_per_K": {"300 K": [-504, -309, -144, -73], "600 K": [-641, -444, -260, -116], "900 K": [-713, -515, -321, -147]}, "seebeck_coefficient_with_scattering_by_density_of_states_microvolt_per_K": {"300 K": [-439, -245, -72, -27], "600 K": [-538, -341, -154, -45], "900 K": [-610, -413, -221, -76]}, "seebeck_coefficient_by_axis_microvolt_per_K": {"best conducting": {"300 K": [-511, -317, -155, -79], "600 K": [-655, -458, -273, -120], "900 K": [-720, -522, -328, -146]}, "second": {"300 K": [-481, -285, -109, -74], "600 K": [-580, -383, -206, -126], "900 K": [-724, -527, -338, -168]}, "third": {"300 K": [-516, -321, -156, -10], "600 K": [-656, -458, -261, -58], "900 K": [-659, -460, -264, -114]}}, "conductivity_over_relaxation_time_1e18_per_ohm_m_s": {"300 K": [0.031, 0.31, 2.9, 20], "600 K": [0.025, 0.25, 2.4, 19], "900 K": [0.02, 0.2, 2.0, 17]}, "conductivity_over_relaxation_time_by_axis_1e18_per_ohm_m_s": {"best conducting": {"300 K": [0.057, 0.57, 5.5, 46], "600 K": [0.05, 0.5, 4.9, 42], "900 K": [0.043, 0.43, 4.2, 37]}, "second": {"300 K": [0.025, 0.25, 2.1, 10], "600 K": [0.014, 0.14, 1.2, 9.3], "900 K": [0.01, 0.099, 0.97, 8.8]}, "third": {"300 K": [0.012, 0.12, 1.2, 5.0], "600 K": [0.011, 0.11, 1.0, 4.6], "900 K": [0.0081, 0.08, 0.74, 4.2]}}, "fermi_level_above_the_conduction_band_bottom_eV": {"300 K": [-0.09, -0.02, 0.06, 0.2], "600 K": [-0.24, -0.12, 0.01, 0.18], "900 K": [-0.44, -0.26, -0.07, 0.15]}, "conductivity_mass_in_electron_masses": {"300 K": [0.9, 0.91, 0.97, 1.4], "600 K": [1.1, 1.1, 1.2, 1.5], "900 K": [1.4, 1.4, 1.4, 1.7]}, "seebeck_mass_in_electron_masses": {"300 K": [1.1, 1.1, 1.2, 2.5], "600 K": [1.6, 1.6, 1.7, 2.1], "900 K": [1.8, 1.8, 1.9, 2.0]}, "highest_power_factor_over_relaxation_time_1e10_W_per_m_K2_s": {"300 K": 12, "600 K": 26, "900 K": 36}, "doping_at_that_power_factor_per_cm3": {"300 K": 7e+20, "600 K": 7e+20, "900 K": 8e+20}, "seebeck_coefficient_at_that_power_factor_microvolt_per_K": {"300 K": -87, "600 K": -139, "900 K": -166}, "with_a_coefficient_of_at_least_100_microvolt_per_K": {"highest_power_factor_over_relaxation_time_1e10_W_per_m_K2_s": {"300 K": 10}, "doping_at_that_power_factor_per_cm3": {"300 K": 4e+20}, "seebeck_coefficient_at_that_power_factor_microvolt_per_K": {"300 K": -101}}, "gap_of_these_bands_eV": 2.76}, "structure": {"cell": {"a": 6.623, "b": 6.696, "c": 8.032, "beta": 107.45}, "sites": [["Sr", "2e", 0.2447, 0.25, 0.4373], ["Ca", "2e", 0.2737, 0.25, 0.9451], ["Ge", "2e", 0.7328, 0.25, 0.8132], ["S", "2e", 0.9242, 0.25, 0.6311], ["S", "2e", 0.9263, 0.25, 0.0863], ["S", "4f", 0.4924, 0.0026, 0.2426]], "relaxed_in": "r²SCAN", "starting_structure": "a calculated one from the Alexandria database"}, "ground_state": {"method": "r²SCAN", "program": "dft", "energy_above_hull_meV_per_atom": 26, "magnetic_order": "none"}, "notes_on_the_results": {"notes": ["The bands have a gap of 2.76 eV, against a gap of 2.76 eV without spin–orbit coupling.", "Within 0.3 eV of their bottom, the conduction bands have minima at the zone-boundary point k = (0.5, 0, 0) (one valley), at a point near k = (0.37, 0, 0.02) (2 valleys, 0.13 eV higher) and at the zone-boundary point k = (0.5, 0, 0) (one valley, 0.29 eV higher). Here k is in the reciprocal axes of the conventional cell. Valleys with a barrier of under 15 meV between them count as one.", "The highest power factor is sought among the dopings of 10¹⁷ to 10²¹ per cm³ that give the coefficient the carriers' own sign, and leave the Fermi level within 0.5 eV of the gap. At 300 K its coefficient is under 100 μV/K in size, so the carriers' own conduction of heat would leave a poor thermoelectric."]}, "run_times": {"this_property": ["r²SCAN+SOC single point with band energies, 3 runs (14 atoms, 30 k-points): from 42 s (bands at 40 k-points) to 3.5 min (bands at 227 k-points) on 16 vCPUs (Intel Xeon), summing to 5.9 min.", "BoltzTraP2, band interpolation and Boltzmann transport (14 atoms, 12 bands, 383 irreducible k-points): 5 s on 4 vCPUs (AMD EPYC).", "BoltzTraP2, band interpolation and search for valleys (14 atoms, 12 bands, 383 irreducible k-points): 2 s on 4 vCPUs (AMD EPYC).", "Together these used 95 vCPU-minutes."]}}